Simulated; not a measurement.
{"formula": "NiPt6Zn5", "space_group": "Immm", "property": "plasma frequency and Fermi velocity", "method": {"name": "r²SCAN", "program": "The DFT code and BoltzTraP2 26.3.1", "known_error": "In our tests on 28 metals, its plasma frequencies missed the measured ones by 13% in the median and were mostly too high, most of all in the magnets Fe and FeSn, at 1.7 and 2.6 times the measured."}, "notes": ["BoltzTraP2 interpolated the bands from 11145 irreducible k-points. The sums over the Fermi surface are at 300 K, without spin–orbit coupling, averaged over magnetic domains. The plasma frequency is Drude's, unscreened. All electrons are taken to have one mean free path λ, which isn't calculated. Correlations that make electrons heavier are left out.", "These are the figures of the magnetic order that is given, and can change much with that order.", "The remaining notes are on the crystal's structure and ground state.", "A non-collinear magnetic order, of which none was calculated, may be lower.", "r²SCAN can give a metal moments that are too large, or that the real one lacks, and can choose the wrong order."], "caution": "The crystal's structure or ground state is in some doubt; see the notes after the results.", "structure": {"cell": {"a": 4.009, "b": 6.98, "c": 11.996}, "sites": [["Ni", "2a", 0, 0, 0], ["Pt", "4h", 0, 0.2508, 0.5], ["Pt", "8l", 0, 0.2492, 0.1664], ["Zn", "2d", 0.5, 0, 0.5], ["Zn", "4i", 0, 0, 0.3336], ["Zn", "4j", 0.5, 0, 0.1627]], "relaxed_in": "r²SCAN", "starting_structure": "a calculated one from the Alexandria database"}, "values": {"plasma_frequency_eV": 3.35, "rms_fermi_velocity_1e5_m_per_s": 4.29, "resistivity_times_mean_free_path_1e-16_ohm_m2": 21.5, "lowest_plasma_frequency_eV": 2.57, "highest_plasma_frequency_eV": 3.91, "resistivity_times_mean_free_path_along_best_axis_1e-16_ohm_m2": 18.1, "resistivity_times_mean_free_path_along_worst_axis_1e-16_ohm_m2": 31.1}, "ground_state": {"method": "r²SCAN", "program": "dft", "energy_above_hull_meV_per_atom": 6, "magnetic_order": "antiferromagnetic", "kind_of_order_is_decided_in_this_method": false}, "notes_on_the_results": {"notes": ["The plasma frequency is 3.91 eV along b, 3.44 along a and 2.57 along c, with a root mean square of 3.35. On their own k-mesh, these sums have 0.33 states per eV and atom at the Fermi level.", "The resistivity times λ is 18.1 × 10⁻¹⁶ Ω m² along b, 19.2 along a and 31.1 along c, with a harmonic mean of 21.5.", "The remaining notes are on the crystal's structure and ground state.", "The magnetic order is undecided, since the lowest states are too close to rank with confidence."]}, "run_times": {"this_property": ["r²SCAN single point with band energies, 69 runs (24 atoms, 288 k-points, spin-polarised): from 97 s (bands at 160 k-points) to 6.1 min (bands at 309 k-points) on 16 vCPUs (AMD EPYC), summing to 3.4 h.", "BoltzTraP2, band interpolation and Boltzmann transport, 4 runs (24 atoms, 16 bands): from 5 s (74 irreducible k-points) to 19 s (1,379 irreducible k-points) on 4 vCPUs (AMD EPYC), summing to 41 s.", "BoltzTraP2, band interpolation and Boltzmann transport, 2 runs (24 atoms, 16 bands): 51 s (4,044 irreducible k-points) and 6.0 min (11,145 irreducible k-points) on 32 vCPUs.", "Together these used 58 vCPU-hours."]}}